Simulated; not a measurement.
{"formula": "Ag12GaSn3", "space_group": "P4/mmm", "property": "Mössbauer parameters", "of": {"nucleus": "119Sn"}, "method": {"name": "r²SCAN", "program": "dft", "known_error": "In our tests its isomer shifts missed 27 measured ones by 0.12 mm/s on average, and its splittings were typically a quarter off, and too large for tin(II)."}, "notes": ["The parameters are for atoms at rest. Velocities are for the γ ray of 23.87 keV. The splitting has the sign of eQVzz, for the excited level's tabulated quadrupole moment Q of −132 mb (Stone, IAEA, INDC(NDS)-0833, 2021). A site's number counts its element's sites in the structure's order.", "The isomer shift is against CaSnO₃ or SnO₂, from the density at the nucleus by a straight line that is fitted to the measured shifts of 27 sites. How well it ranks similar crystals hasn't been tested.", "Spin–orbit coupling is left out, which can move the gradients at and beside Sn. In our tests it moved some heavy elements' by next to nothing, and Bi's in Bi₂Se₃ by over half.", "The remaining notes are on the crystal's structure and ground state.", "r²SCAN puts grey tin, the reference for Sn, about 0.1 eV per atom too far below white tin, the metal (against the real difference in Mehl et al., arXiv:2010.07168). So a metal's formation energy can be about 0.1 eV too high for each Sn atom, as our fit to measured intermetallics also finds, with a wide scatter. That changes its energy above the hull only where elemental Sn is a competing phase."], "values": {"sites": {"Sn1": {"isomer_shift_mm_per_s": 2.14, "quadrupole_splitting_mm_per_s": -0.02, "Vzz_1e21_V_per_m2": 0.27, "asymmetry": 0, "Vzz_axis": "along c"}, "Sn2": {"isomer_shift_mm_per_s": 2.13, "quadrupole_splitting_mm_per_s": -0.05, "Vzz_1e21_V_per_m2": 0.65, "asymmetry": 0, "Vzz_axis": "along c"}}, "mean_isomer_shift_mm_per_s": 2.14}, "structure": {"cell": {"a": 4.201, "c": 16.658}, "sites": [["Ag", "1a", 0, 0, 0], ["Ag", "1b", 0, 0, 0.5], ["Ag", "2g", 0, 0, 0.2444], ["Ag", "4i", 0, 0.5, 0.1169], ["Ag", "4i", 0, 0.5, 0.3722], ["Ga", "1c", 0.5, 0.5, 0], ["Sn", "1d", 0.5, 0.5, 0.5], ["Sn", "2h", 0.5, 0.5, 0.2449]], "relaxed_in": "r²SCAN", "starting_structure": "a calculated one from the Alexandria database"}, "ground_state": {"method": "r²SCAN", "program": "dft", "energy_above_hull_meV_per_atom": 45, "magnetic_order": "none"}, "notes_on_the_results": {"notes": ["At Sn2, a coarser mesh of k-points changes the quadrupole splitting by 0.01 mm/s.", "By Löwdin's projections, Sn1's valence shell holds 1.68 s and 3.20 p electrons, of which the p orbital along the axis of Vzz holds 1.07 electrons, and the two across it 1.06 each on average; Sn2's valence shell holds 1.67 s and 3.19 p electrons, of which the p orbital along the axis of Vzz holds 1.05 electrons, and the two across it 1.07 each on average. These counts move charge from anions to cations, so they compare only between sites with like neighbours, and to about 0.03 electron. In our tests an imbalance of under 0.2 electron followed the gradient poorly. In a few test crystals an s electron was worth about +3.6 mm/s of shift, and a p electron −0.4."]}, "run_times": {"this_property": ["r²SCAN single point with electric field gradients (16 atoms, 676 k-points): 44 s on 16 vCPUs (Intel Xeon).", "r²SCAN single point with electric field gradients (16 atoms, 288 k-points): 69 s on 4 vCPUs (Intel Xeon).", "r²SCAN single point (16 atoms, 726 k-points): 46 s on 16 vCPUs (Intel Xeon).", "Together these used 29 vCPU-minutes."]}}